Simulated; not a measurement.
{"formula": "YInO3", "space_group": "Pnma", "property": "surface energy and band edges", "of": {"face": "(1 2 1)", "termination": "O, with 2 O at 0.21 Å beneath it as cut"}, "method": {"name": "r²SCAN on a slab, with HSE06 for the band edges that are marked so", "program": "dft", "known_error": "In our tests on ten faces, ionisation energies were on average 0.4 eV off in HSE06 and 0.8 in r²SCAN, and up to 1.1 and 1.7 too low (MgO), and seven faces' affinities 0.3 and 0.4 eV off on average, and up to 0.9 and 1.2; the surface energy is untested."}, "notes": ["The band edges are the crystal's own, and leave out the face's states in the gap.", "The cut breaks 13.2 Y–O (2.25 to 2.97 Å) and 8.8 In–O (2.13 to 2.21 Å) bonds per nm², for the two new faces together.", "The slab is bare and stoichiometric. A learned potential (PET-OMat) chose its cut and starting positions, from which r²SCAN relaxed it, with its middle held. A reconstruction may have been missed.", "The remaining notes are on the crystal's structure and ground state.", "The gap in r²SCAN is typically 20 to 30% too narrow, by our tests."], "caution": "The crystal's structure or ground state is in some doubt; see the notes after the results.", "structure": {"cell": {"a": 5.808, "b": 8.118, "c": 5.484}, "sites": [["Y", "4c", 0.0649, 0.25, 0.477], ["In", "4a", 0, 0, 0], ["O", "4c", 0.4309, 0.25, 0.6431], ["O", "8d", 0.1914, 0.5745, 0.6873]], "relaxed_in": "r²SCAN", "starting_structure": "a calculated one from the Materials Cloud three-dimensional crystals database, as copied in the data set Massive Atomic Diversity", "slab": {"atoms": 120, "thickness_A": 17.1, "surface_cell": {"a": 7.99, "b": 11.39, "gamma": 92.3}}}, "values": {"surface_energy_J_per_m2": 1.25, "ionisation_energy_eV": 6.77, "electron_affinity_eV": 3.34, "ionisation_energy_hse06_eV": 7.37, "electron_affinity_hse06_eV": 3.09, "gap_at_face_eV": 2.62, "filled_surface_states_above_valence_top_eV": 0.43, "empty_surface_states_below_conduction_bottom_eV": 0.37, "tensile_surface_stress_averaged_over_directions_N_per_m": 1.4, "outer_atoms_move_out_from_slab_middle_A": {"O": -0.06}}, "ground_state": {"method": "r²SCAN", "program": "dft", "energy_above_hull_meV_per_atom": 44, "magnetic_order": "none"}, "notes_on_the_results": {"notes": ["The remaining notes are on the crystal's structure and ground state.", "Another structure of this formula, a measured one (COD 4031663) in space group P6_3cm, lies 40 meV per atom below the crystal."]}, "run_times": {"this_property": ["The learned potential PET-OMat, first guess at the structure, which DFT may not use (20 atoms): 13 s on 4 vCPUs (AMD EPYC).", "The learned potential PET-OMat, screening and relaxations of candidate slabs, 3 runs (at most 128 atoms): from 3.3 min (1 face) to 12 min (13 faces) on 16 vCPUs (AMD EPYC), summing to 19 min.", "r²SCAN relaxation in a fixed cell, 8 runs (6 k-points, cell with vacuum): from 19 s (40 atoms, 4 steps) to 85 s (120 atoms, 7 steps) on 16 vCPUs (AMD EPYC), summing to 4.8 min.", "r²SCAN single point, 7 runs (cell with vacuum): from 18 s (80 atoms, 4 k-points) to 43 s (120 atoms, 6 k-points) on 16 vCPUs (AMD EPYC), summing to 3.4 min.", "r²SCAN single point, 8 runs: from 14 s (20 atoms, 60 k-points) to 77 s (40 atoms, 12 k-points, cell with vacuum) on 4 vCPUs (Intel Xeon), summing to 5.9 min.", "r²SCAN single point with band energies, 4 runs (cell with vacuum): from 57 s (60 atoms, 12 k-points, bands at 22 k-points) to 86 s (120 atoms, 6 k-points, bands at 17 k-points) on 16 vCPUs (AMD EPYC), summing to 4.5 min.", "r²SCAN single point with band energies, 2 runs (20 atoms, bands at 1 k-point): 5 s (24 k-points) and 5 s (36 k-points) on 4 vCPUs (AMD EPYC).", "HSE06 single point with band energies (20 atoms, 24 k-points, bands at 1 k-point): 18 s on 16 vCPUs (AMD EPYC).", "HSE06 single point (80 atoms, 4 k-points, cell with vacuum): 38 min on 32 vCPUs (AMD EPYC).", "HSE06 single point, 3 runs (40 atoms, 6 k-points, cell with vacuum): 4.9 to 7.4 min each on 16 vCPUs (AMD EPYC), summing to 19 min.", "Together these used 35 vCPU-hours.", "These runs were for 4 cuts of its faces together."]}}